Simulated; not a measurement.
{"formula": "Sc8Zr4In", "space_group": "C2/m", "property": "magnetic ordering temperature, exchange couplings and magnons", "method": {"name": "r²SCAN linear response, with a classical Monte Carlo", "program": "The DFT code and UppASD 6.0.2"}, "notes": ["The spins are turned slightly, with all the electrons free to relax, and the energy is mapped on E = −Σ J e·e over pairs of unit vectors, so a positive J favours parallel spins.", "The response is on a k-mesh of 324 points, with 142 empty bands and a smearing of 0.1 eV.", "The model leaves out anisotropy, which can hold a collinear order against a small gain.", "The Curie–Weiss temperature is much rougher than an ordering temperature, and can have the wrong sign where couplings compete.", "A coupling's neighbours are the number of such pairs that an atom of its first site has, on average.", "An element's sites are numbered as they come in the structure."], "caution": "Some of these results are doubtful; see the notes after them.", "values": {"curie_temperature_K": null, "mean_field_temperature_K": null, "curie_weiss_temperature_K": 7.4, "model_keeps_the_order": false, "magnon_bandwidth_meV": null, "mean_spins_with_what_they_induce_μB": {"Sc1": 0.04, "Sc3": 0.23, "Zr2": 0.08}, "chief_couplings": [{"pair": "Sc1–Zr2", "distance_Å": 3.12, "neighbours": 1, "J_meV": 0.11}, {"pair": "Sc1–Zr2", "distance_Å": 3.31, "neighbours": 2, "J_meV": -0.06}, {"pair": "Sc1–Sc1", "distance_Å": 3.22, "neighbours": 2, "J_meV": -0.05}, {"pair": "Sc3–Sc3", "distance_Å": 3.22, "neighbours": 2, "J_meV": 0.51}, {"pair": "Sc3–Sc3", "distance_Å": 6.43, "neighbours": 2, "J_meV": -0.2}, {"pair": "Sc3–Sc3", "distance_Å": 7.94, "neighbours": 1, "J_meV": 0.3}, {"pair": "Sc3–Sc3", "distance_Å": 7.94, "neighbours": 2, "J_meV": -0.03}, {"pair": "Zr2–Zr2", "distance_Å": 3.22, "neighbours": 2, "J_meV": -0.07}, {"pair": "Zr2–Zr2", "distance_Å": 3.26, "neighbours": 2, "J_meV": -0.07}, {"pair": "Sc1–Sc3", "distance_Å": 3.31, "neighbours": 2, "J_meV": 0.49}, {"pair": "Sc1–Sc3", "distance_Å": 7.34, "neighbours": 2, "J_meV": -0.07}, {"pair": "Sc3–Zr2", "distance_Å": 3.5, "neighbours": 2, "J_meV": 0.21}, {"pair": "Sc3–Zr2", "distance_Å": 5.74, "neighbours": 2, "J_meV": 0.1}]}, "structure": {"cell": {"a": 15.654, "b": 3.217, "c": 12.81, "beta": 106.26}, "sites": [["Sc", "4i", 0.2589, 0, 0.2965], ["Sc", "4i", 0.3169, 0, 0.947], ["Sc", "4i", 0.4333, 0, 0.777], ["Sc", "4i", 0.4601, 0, 0.3876], ["Zr", "4i", 0.1203, 0, 0.8237], ["Zr", "4i", 0.1557, 0, 0.4724], ["In", "2a", 0, 0, 0]], "relaxed_in": "r²SCAN", "starting_structure": "a calculated one from the Alexandria database"}, "ground_state": {"method": "r²SCAN", "program": "dft", "energy_above_hull_meV_per_atom": 90, "magnetic_order": "ferromagnetic", "kind_of_order_is_decided_in_this_method": false}, "notes_on_the_results": {"notes": ["No d or f shell in it has a moment of over 0.25 μB, so the model takes the atoms with the largest moments for its spins. Such moments needn't act as rigid spins, so its temperatures may be far off.", "In this calculation it is a metal.", "All of one atom's couplings add up to: Sc1 +1.06, Sc3 +3.02, Zr2 +0.86 meV. The model fades them out between 7 and 14 Å, and each sum is of the faded ones, though the chief couplings are given whole.", "Cooled in UppASD, the model ends in another collinear order, 0.05 meV per spin below this order. That gain is 6.0% of the cooled state's energy. In that state the Sc3–Sc3 pairs at 6.38 Å that are parallel in this order have a mean cosine of −1.00, and the Sc1–Sc3 pairs at 7.34 Å that are parallel in this order have a mean cosine of −1.00.", "In a classical Monte Carlo (UppASD) the cooled state orders at 4.6 K, against 8.2 K in mean field. Since that state isn't the collinear order that was calculated, neither of its temperatures is given as a value. Couplings from small turns may not hold so far from the calculated order, so they suggest only that turning some spins would lower it. Moments this small change their size as they turn, which the model leaves out, so the temperatures may be wrong by a factor of two or more.", "The remaining notes are on the crystal's structure and ground state.", "The magnetic order is undecided, since the lowest states are too close to rank with confidence. DFT often gives a metal weak moments that the real one lacks, so this one's may not be real."]}, "run_times": {"this_property": ["r²SCAN single point (13 atoms, 60 k-points, spin-polarised, light settings): 76 s on 4 vCPUs (Intel Xeon).", "r²SCAN single point with exchange couplings (13 atoms, 324 k-points, spin-polarised): 74 min on 16 vCPUs (AMD EPYC).", "UppASD, classical Heisenberg Monte Carlo temperature scan with the model's ground state (6 spins and 670 couplings per cell, supercells of some thousands of spins): 1.7 min on 16 vCPUs (AMD EPYC).", "Together these used 20 vCPU-hours."]}}